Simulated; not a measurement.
{"material": "amorphous Ge₁₄As₁₂Se₇₄", "family": "selector and phase-change alloys", "design": {"base": "Se", "second": "Ge", "second_percent": 14, "third": "As", "third_percent": 12, "fourth": null, "fourth_percent": 0}, "nominal_atomic_percent": {"As": 12.0, "Ge": 14.0, "Se": 74.0}, "method": "A learned potential (a NEP) cooled 6 melts of about 100 atoms (starting temperature 1200 K) at 0.7 K/ps, under 0.3 GPa, and another, PET-MAD, annealed them. r²SCAN+rVV10 then relaxed each glass's atoms and volume at 0 K. The melts were cooled under a load, which was chosen to bring six trial glasses near their measured densities. So fast a quench leaves more disorder than a real glass has, and the composition may really crystallise or unmix. VASP then calculated the cells in r²SCAN+rVV10 at one k-point, without spin. A cell counts as relaxed if no force is over 0.15 eV/Å. A learned potential proposes how the ions follow a strain or a field, and directions in which it slides are pinned. That can leave one cell's modulus a fifth too high. The moduli are Voigt's averages, an upper bound. Neighbours are counted within 0.4 Å of the sum of their covalent radii but not across four-membered rings, and their means are over the atoms. The mean bond length averages each kind of bond's median. The formation energy is from the elements' crystals and molecules, whose runs had their own cutoff and k-meshes, with no correction. The electrons' responses are plain r²SCAN's. The spectrum is of independent electrons on a finer mesh, with the empty bands raised by HSE06's shift. Tauc's line is fitted where α is 100,000 to 400,000 per cm. The index is at 1550 nm, from that spectrum alone. The index leaves out the defects' absorption, below the Tauc gap or under 0.25 eV in r²SCAN. A nearly gapless cell's index can be a fifth from the others'.", "check_against_measurements": {"summary": "Against measurements on chalcogenide films and glasses, this method's mean error, and its root-mean-square error in a change, were: density 3% low and 4% (32 cases, and 1 with no value); Young's modulus 14% low and 20% (32 cases); index 7% high and 11% (18 cases); dielectric constant κ 4% high and 24% (8 cases, and 2 with no value); Tauc gap 22% low and 29% (27 cases). Over amorphous materials of all sorts, they were 1% high and 2% for 50 bond lengths, and 1% high and 13% for 53 coordination numbers. Between like materials the Tauc gap did no better than predicting no change. There were too few cases to judge dielectric constant κ. No formation energy or thermal conductivity was compared.", "properties": {"density": {"bar": "met", "least_change_taken_as_resolved": "10%"}, "Young's modulus": {"bar": "missed, with an error in a change of 20%, against a bar of 13% and 44% for predicting no change", "least_change_taken_as_resolved": "22%"}, "refractive index": {"bar": "missed, with an error in a change of 11%, against a bar of 3.5% and 22% for predicting no change", "least_change_taken_as_resolved": "13%"}, "mean bond length": {"bar": "missed, with an error in a change of 2.7% among films, against a bar of 2% and 22% for predicting no change", "least_change_taken_as_resolved": "4%"}, "mean coordination number": {"bar": "missed, with an error in a change of 13% (15% among films), against a bar of 10% and 69% for predicting no change", "least_change_taken_as_resolved": "17%"}}, "failed": {"Tauc gap, between like materials": "an error in a change of 29%, against a bar of 9% and 24% for predicting no change"}}, "remarks": ["Tauc's line is fitted to the cells' mean r²SCAN spectrum of independent electrons, raised by that much, where α is 100,000 to 400,000 cm⁻¹."], "density_g_per_cm3": {"mean": 4.184, "standard_error": 0.033, "cells": 6}, "youngs_modulus_gpa": {"mean": 12.708, "standard_error": 0.909, "cells": 6}, "refractive_index": {"mean": 2.503, "standard_error": 0.026, "cells": 4}, "static_dielectric_constant": {"mean": 7.861, "standard_error": 0.241, "cells": 4}, "tauc_gap_ev": {"mean": 1.811, "standard_error": 0.028, "cells": 4}, "mean_coordination": {"mean": 2.4, "standard_error": 0.0, "cells": 6}, "mean_bond_length_angstrom": {"mean": 2.387, "standard_error": 0.001, "cells": 6}, "formation_energy_ev_per_atom": {"mean": -0.082, "standard_error": 0.002, "cells": 6}, "reuss_lower_bound_on_youngs_modulus_gpa": 9.636, "neighbours": {"As": {"As": {"number": 0.028, "median_distance_angstrom": 2.539}, "Se": {"number": 2.972, "median_distance_angstrom": 2.426}}, "Ge": {"Se": {"number": 4.0, "median_distance_angstrom": 2.379}}, "Se": {"As": {"number": 0.482, "median_distance_angstrom": 2.426}, "Ge": {"number": 0.757, "median_distance_angstrom": 2.379}, "Se": {"number": 0.761, "median_distance_angstrom": 2.352}}}, "spectrum": {"note": "Near and below the gap it includes the defect states that so fast a quench leaves.", "photon_energy_ev": [0.8, 1.3, 1.8, 2.3, 2.8, 3.3, 3.8, 4.3, 4.8], "epsilon_2": [0.0, 0.0, 0.029, 1.134, 3.759, 5.859, 6.99, 6.962, 6.704]}, "notes_on_the_results": {"remarks": ["HSE06's highest filled and lowest empty levels at Γ, which may be a defect's, lie 1.93, 2.03, 2.08, 1.96 eV apart in the cells. It puts the six levels on each side of the gap 0.61 eV further apart, on average, than r²SCAN does.", "The cells' own indices are 2.545, 2.427, 2.507, 2.531, and those cells' mean density is 4.158 g/cm³."]}, "run_times": ["melt and quench on a learned NEP in LAMMPS, and an anneal on PET-MAD-S 1.6, 6 runs (100 atoms): 1,233 to 1,340 s each on 4 vCPUs (AMD EPYC).", "r²SCAN+rVV10 relaxation in VASP, 6 runs (100 atoms): 442 to 1,798 s each on 16 vCPUs (AMD EPYC).", "r²SCAN response to a field in VASP, 4 runs (100 atoms): 1,098 to 2,883 s each on 16 vCPUs (AMD EPYC, Intel Xeon).", "r²SCAN+rVV10 force constants in VASP, 4 runs (100 atoms): 440 to 1,002 s each on 16 vCPUs (AMD EPYC, Intel Xeon).", "r²SCAN+rVV10 elastic constants in VASP, 6 runs (100 atoms): 773 to 1,480 s each on 16 vCPUs (AMD EPYC, Intel Xeon).", "HSE06 levels in VASP, 4 runs (100 atoms): 213 to 289 s each on 16 vCPUs (AMD EPYC).", "r²SCAN optical spectrum in VASP, 4 runs (100 atoms): 428 to 770 s each on 16 vCPUs (AMD EPYC, Intel Xeon)."]}